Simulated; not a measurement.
{"material": "VPd₂ on 6H-SiC(000-1)", "family": "contacts to silicon carbide", "design": {"semiconductor": "6H-SiC", "face": "(000-1)", "contact": "VPd2"}, "name": "VPd₂ on 6H-SiC(000-1)", "semiconductor": "6H-SiC", "semiconductor_face": "(000-1)", "contact": "VPd2", "contact_structure": "relaxed from COD 1523676", "contact_space_group": "Immm", "spin": "none, so any magnetic order is left out", "terminating_element": null, "segregated_element": null, "method": "Periodic cells of alternating semiconductor and contact, each with two interfaces and its own orientation of the contact, which takes the strain. The learned potential PET-MAD chose each cell's endings and arrangement. Our DFT code then relaxed all but the semiconductor's middle in r²SCAN (PAW, 480 eV). A barrier joins r²SCAN's Fermi level to the bulk's HSE06 band edges through the electrostatic potential in that middle, with spin–orbit coupling in the valence edge. It is the named face's, and the interface energy is the mean of that face's and the opposite one's. The interface energy is against the bulk semiconductor and the strained contact, whose strain energy is the learned potential's, at the chemical potentials given, which are in the middle of any range that is left free, and against the pure element for any added atoms. That with no reservoir has each cell at the potentials that favour it least, of those that the two crystals allow. A relaxation has settled once its forces are under 0.12 eV/Å and the next step promises under 0.03 eV, or once they are under 0.35 eV/Å and two steps have gained under 0.03 eV.", "check_against_measurements": {"summary": "This method failed its comparison with measurements on such contacts. Against 8 published barriers of cleanly laid or reacted contacts on bare 6H-SiC, it was 0.39 eV off (root mean square), and 0.18 eV too high on average. Seven more, on oxygen-covered 3C-SiC, were 0.71 eV too low. Over all 15, the difference between two contacts was 0.51 eV off, which is worse than the 0.41 eV of predicting none, and had the right sign in only 12 of 23 pairs that differ by 0.2 eV or more. Most compounds, and interface energies, are unchecked. The calculated gaps are 0.11 to 0.14 eV under the measured ones in Hara's thesis (Kyoto University). So these values are this method's, and aren't known to be a real contact's.", "properties": {}}, "notes": ["on this polar face the barrier is rough, as the potential's slope in the semiconductor's middle is followed in a straight line to the face", "every interface is clean and at 0 K; the search lets the outer 3 to 4 Å of each crystal mix, which for a reactive metal can take up most or all of the contact, as that may be only 11 Å thick", "the search is short and can miss the lowest arrangement, and the barriers have no image lowering or band bending", "the k-mesh is shifted to leave out the zone's centre, so states at a band's very edge aren't sampled; a negative barrier means that the Fermi level lies in the band, and its size is rough", "VASP supplied the band edges' small steps from the k-mesh to the true extrema, and the spin–orbit shift", "the search could add or remove outer atoms, so the element that meets the contact needn't be the one that usually ends this face"], "caution": "Some of these results are doubtful; see the notes after them.", "electron_barrier_eV": 1.05, "hole_barrier_eV": 1.85, "hse06_band_gap_eV": 2.91, "interface_energy_J_per_m2": 1.17, "interface_energy_with_no_reservoir_J_per_m2": 1.89, "values_are": "means over the cells", "cells_without_a_result": 0, "barrier_standard_error_eV": 0.14, "barrier_standard_error_is": "from the 0.27 eV by which such a contact's cells usually scatter", "chemical_potentials_against_the_elements_eV": {"Si": -0.36, "C": -0.36, "V": -0.42, "Pd": -0.21}, "cells": [{"contact_face": "(013)", "contact_strains_percent": [0.7, -0.2], "area_angstrom2": 57.4, "formula": "C56Pd35Si65V13", "electron_barrier_eV": 0.82, "hole_barrier_eV": 2.09, "interface_energy_J_per_m2": 1.17, "rough_electron_barrier_at_the_opposite_face_eV": 0.9, "k_mesh": [4, 4, 1], "largest_force_eV_per_angstrom": 0.093, "relaxation_settled": true, "thickest_mixed_layer_angstrom": 2.5, "contact_atoms": 48, "contact_atoms_over_3.6_angstrom_from_the_semiconductors": 22, "structure_from_the_learned_potential": {"lattice_angstrom": [[6.153, 5.329, 0.0], [-7.692, 2.664, 0.0], [0.678, -0.455, 34.86]], "species": ["Si", "Si", "V", "Pd", "V", "Pd", "V", "Pd", "Pd", "Pd", "Pd", "Pd", "Pd", "Pd", "Pd", "Pd", "Si", "Si", "Si", "Si", "Si", "Si", "Si", "C", "C", "C", "C", "C", "C", "C", "Si", "Si", "Si", "Si", "Si", "Si", "Si", "C", "C", "C", "C", "C", "C", "C", "Si", "Si", "Si", "Si", "Si", "Si", "Si", "C", "C", "C", "C", "C", "C", "C", "Si", "Si", "Si", "Si", "Si", "Si", "Si", "C", "C", "C", "C", "C", "C", "C", "Si", "Si", "Si", "Si", "Si", "Si", "Si", "C", "C", "C", "C", "C", "C", "C", "Si", "Si", "Si", "Si", "Si", "Si", "Si", "C", "C", "C", "C", "C", "C", "C", "Si", "Si", "Si", "Si", "Si", "Si", "Si", "C", "C", "C", "C", "C", "C", "C", "Si", "Si", "Si", "Si", "Si", "Si", "Si", "C", "C", "C", "C", "C", "C", "C", "Si", "Si", "Si", "Si", "Si", "Si", "Si", "Pd", "Pd", "Pd", "Pd", "Pd", "Pd", "V", "Pd", "Pd", "Pd", "Pd", "Pd", "Pd", "V", "V", "V", "Pd", "Pd", "Pd", "V", "V", "V", "Pd", "Pd", "Pd", "Pd", "Pd", "Pd", "V", "V", "V", "Pd", "Pd", "Pd"], "cartesian_positions_angstrom": [[-1.001, 0.65, -14.746], [-3.948, 1.584, -14.606], [-2.3, 5.771, -14.68], [-1.69, 3.213, -14.708], [2.942, 4.381, -14.623], [-4.312, 4.035, -14.611], [0.426, 4.909, -14.59], [0.875, 2.322, -14.563], [-0.26, 7.457, -14.447], [-2.393, 1.655, -12.697], [5.291, 4.633, -12.675], [-2.791, 4.466, -12.402], [2.72, 3.528, -12.344], [1.16, 6.043, -12.384], [-0.129, 3.586, -12.242], [-6.222, 3.576, -12.147], [-3.049, 1.772, -10.431], [-4.603, 4.453, -10.421], [-0.012, 7.112, -10.426], [4.622, 4.434, -10.406], [1.514, 4.449, -10.404], [-0.008, 1.772, -10.393], [-1.539, 4.456, -10.382], [1.547, 6.234, -9.79], [-3.081, 3.545, -9.779], [3.073, 3.562, -9.771], [-1.53, 0.88, -9.756], [-1.524, 6.222, -9.761], [-6.144, 3.558, -9.749], [-0.006, 3.548, -9.744], [-3.08, 3.556, -7.87], [1.538, 6.221, -7.873], [-1.535, 0.888, -7.859], [3.071, 3.554, -7.867], [-1.532, 6.222, -7.864], [-6.151, 3.554, -7.858], [-0.003, 3.55, -7.85], [3.074, 5.33, -7.258], [-3.077, 5.333, -7.261], [-4.614, 2.664, -7.256], [-1.543, 2.666, -7.251], [0.004, 5.329, -7.254], [-7.687, 2.667, -7.247], [1.539, 2.664, -7.25], [-4.613, 2.664, -5.35], [-3.076, 5.33, -5.354], [-1.539, 2.665, -5.349], [0.003, 5.33, -5.35], [0.003, 0.001, -5.347], [1.541, 2.666, -5.347], [3.077, 5.33, -5.352], [-6.15, 3.554, -4.722], [3.078, 3.553, -4.725], [-3.076, 3.554, -4.724], [-1.537, 6.216, -4.725], [-1.538, 0.888, -4.724], [0.001, 3.553, -4.724], [1.54, 6.218, -4.724], [-6.153, 3.553, -2.831], [3.077, 3.553, -2.831], [-3.077, 3.553, -2.831], [-1.538, 6.217, -2.831], [-1.538, 0.888, -2.831], [0.0, 3.553, -2.831], [1.538, 6.217, -2.831], [0.0, 1.776, -2.204], [1.538, 4.441, -2.204], [-4.615, 4.441, -2.204], [4.615, 4.441, -2.204], [-3.077, 1.776, -2.204], [-1.538, 4.441, -2.204], [0.0, 7.105, -2.204], [0.0, 1.776, -0.317], [1.538, 4.441, -0.317], [-4.615, 4.441, -0.317], [4.615, 4.441, -0.317], [-3.077, 1.776, -0.317], [-1.538, 4.441, -0.317], [0.0, 7.105, -0.317], [-4.615, 2.664, 0.307], [-3.077, 5.329, 0.307], [-1.538, 2.664, 0.307], [0.0, 5.329, 0.307], [0.0, 0.0, 0.307], [1.538, 2.664, 0.307], [3.077, 5.329, 0.307], [-4.615, 2.664, 2.2], [-3.077, 5.329, 2.2], [-1.538, 2.664, 2.2], [0.0, 5.329, 2.2], [0.0, 0.0, 2.2], [1.538, 2.664, 2.2], [3.077, 5.329, 2.2], [0.0, 1.776, 2.831], [1.538, 4.441, 2.831], [-4.615, 4.441, 2.831], [4.615, 4.441, 2.831], [-3.077, 1.776, 2.831], [-1.538, 4.441, 2.831], [0.0, 7.105, 2.831], [0.0, 1.774, 4.711], [1.54, 4.436, 4.709], [-4.612, 4.437, 4.712], [4.612, 4.437, 4.714], [-3.075, 1.778, 4.709], [-1.538, 4.442, 4.714], [-0.004, 7.103, 4.709], [-6.149, 3.548, 5.344], [3.078, 3.545, 5.358], [-3.073, 3.554, 5.36], [-1.543, 6.217, 5.36], [-1.541, 0.885, 5.345], [0.0, 3.554, 5.345], [1.538, 6.216, 5.332], [1.535, 6.214, 7.196], [-0.003, 3.551, 7.221], [-6.149, 3.549, 7.221], [-1.54, 0.884, 7.222], [3.071, 3.537, 7.242], [-3.066, 3.551, 7.246], [-1.545, 6.224, 7.247], [0.004, 0.008, 7.852], [3.063, 5.317, 7.847], [1.53, 2.659, 7.853], [-1.534, 2.657, 7.859], [-4.602, 2.655, 7.861], [-0.001, 5.336, 7.86], [-3.077, 5.326, 7.903], [2.854, 5.296, 9.703], [0.031, 0.317, 9.717], [1.251, 2.506, 9.718], [-4.478, 2.486, 9.729], [-1.29, 2.519, 9.733], [0.098, 5.479, 9.73], [-3.072, 5.336, 9.796], [-1.528, 6.451, 11.124], [2.874, 3.419, 11.149], [-2.899, 3.483, 11.224], [-1.766, 0.738, 11.232], [-5.894, 3.461, 11.326], [-0.03, 3.756, 11.357], [1.539, 6.201, 11.465], [-0.374, 0.322, 13.504], [-3.002, 1.293, 13.54], [-1.51, 5.379, 13.575], [-5.591, 2.027, 13.591], [1.136, 4.662, 13.615], [3.706, 3.821, 13.695], [1.605, 2.081, 13.674], [-3.728, 3.848, 13.744], [-0.969, 2.882, 13.724], [-2.024, 4.059, 15.83], [-4.578, 4.993, 15.855], [0.553, 3.211, 15.815], [2.595, 4.977, 15.831], [0.034, 5.834, 15.768], [-2.447, 6.707, 15.808], [-6.628, 3.152, 15.854], [-1.497, 1.337, 15.834], [-4.077, 2.252, 15.867], [-0.998, 7.02, 18.042], [4.168, 5.322, 18.103], [1.6, 6.136, 18.068], [-2.524, 2.589, 17.982], [-5.133, 3.431, 18.052], [0.077, 1.707, 17.965], [2.09, 3.429, 18.114], [-0.472, 4.341, 18.07], [-3.069, 5.209, 18.112]]}, "structure_relaxed_in_r2scan": {"lattice_angstrom": [[6.153, 5.329, 0.0], [-7.692, 2.664, 0.0], [0.656, -0.553, 34.817]], "species": ["Si", "Si", "V", "Pd", "V", "Pd", "V", "Pd", "Pd", "Pd", "Pd", "Pd", "Pd", "Pd", "Pd", "Pd", "Si", "Si", "Si", "Si", "Si", "Si", "Si", "C", "C", "C", "C", "C", "C", "C", "Si", "Si", "Si", "Si", "Si", "Si", "Si", "C", "C", "C", "C", "C", "C", "C", "Si", "Si", "Si", "Si", "Si", "Si", "Si", "C", "C", "C", "C", "C", "C", "C", "Si", "Si", "Si", "Si", "Si", "Si", "Si", "C", "C", "C", "C", "C", "C", "C", "Si", "Si", "Si", "Si", "Si", "Si", "Si", "C", "C", "C", "C", "C", "C", "C", "Si", "Si", "Si", "Si", "Si", "Si", "Si", "C", "C", "C", "C", "C", "C", "C", "Si", "Si", "Si", "Si", "Si", "Si", "Si", "C", "C", "C", "C", "C", "C", "C", "Si", "Si", "Si", "Si", "Si", "Si", "Si", "C", "C", "C", "C", "C", "C", "C", "Si", "Si", "Si", "Si", "Si", "Si", "Si", "Pd", "Pd", "Pd", "Pd", "Pd", "Pd", "V", "Pd", "Pd", "Pd", "Pd", "Pd", "Pd", "V", "V", "V", "Pd", "Pd", "Pd", "V", "V", "V", "Pd", "Pd", "Pd", "Pd", "Pd", "Pd", "V", "V", "V", "Pd", "Pd", "Pd"], "cartesian_positions_angstrom": [[-0.939, 0.579, -14.658], [-3.973, 1.643, -14.578], [-2.333, 5.811, -14.625], [-1.742, 3.167, -14.751], [2.889, 4.411, -14.503], [-4.333, 4.096, -14.632], [0.396, 4.971, -14.53], [0.848, 2.366, -14.632], [-0.226, 7.529, -14.441], [-2.324, 1.564, -12.73], [5.539, 4.62, -12.574], [-2.744, 4.396, -12.449], [2.888, 3.653, -12.257], [1.159, 6.075, -12.372], [-0.046, 3.582, -12.265], [-6.094, 3.692, -12.176], [-3.049, 1.767, -10.449], [-4.602, 4.442, -10.405], [-0.031, 7.105, -10.442], [4.624, 4.433, -10.406], [1.505, 4.45, -10.395], [-0.014, 1.763, -10.427], [-1.545, 4.452, -10.411], [1.546, 6.233, -9.782], [-3.081, 3.533, -9.772], [3.071, 3.552, -9.755], [-1.535, 0.876, -9.751], [-1.532, 6.206, -9.742], [-6.155, 3.545, -9.746], [-0.015, 3.54, -9.744], [-3.082, 3.549, -7.876], [1.537, 6.222, -7.883], [-1.539, 0.885, -7.87], [3.07, 3.552, -7.869], [-1.535, 6.215, -7.866], [-6.155, 3.549, -7.866], [-0.008, 3.545, -7.862], [3.071, 5.328, -7.25], [-3.08, 5.327, -7.248], [-4.618, 2.662, -7.246], [-1.546, 2.662, -7.242], [0.004, 5.326, -7.247], [-7.692, 2.663, -7.239], [1.534, 2.661, -7.246], [-4.617, 2.663, -5.352], [-3.079, 5.327, -5.354], [-1.542, 2.663, -5.35], [0.002, 5.328, -5.353], [-0.001, -0.001, -5.35], [1.536, 2.663, -5.352], [3.074, 5.328, -5.354], [-6.154, 3.552, -4.718], [3.074, 3.552, -4.72], [-3.079, 3.552, -4.718], [-1.539, 6.215, -4.72], [-1.54, 0.886, -4.718], [-0.002, 3.552, -4.719], [1.538, 6.217, -4.718], [-6.153, 3.553, -2.831], [3.077, 3.553, -2.831], [-3.077, 3.553, -2.831], [-1.538, 6.217, -2.831], [-1.538, 0.888, -2.831], [0.0, 3.553, -2.831], [1.538, 6.217, -2.831], [0.0, 1.776, -2.204], [1.538, 4.441, -2.204], [-4.615, 4.441, -2.204], [4.615, 4.441, -2.204], [-3.077, 1.776, -2.204], [-1.538, 4.441, -2.204], [0.0, 7.105, -2.204], [0.0, 1.776, -0.317], [1.538, 4.441, -0.317], [-4.615, 4.441, -0.317], [4.615, 4.441, -0.317], [-3.077, 1.776, -0.317], [-1.538, 4.441, -0.317], [0.0, 7.105, -0.317], [-4.615, 2.664, 0.307], [-3.077, 5.329, 0.307], [-1.538, 2.664, 0.307], [0.0, 5.329, 0.307], [0.0, 0.0, 0.307], [1.538, 2.664, 0.307], [3.077, 5.329, 0.307], [-4.615, 2.664, 2.2], [-3.077, 5.329, 2.2], [-1.538, 2.664, 2.2], [0.0, 5.329, 2.2], [0.0, 0.0, 2.2], [1.538, 2.664, 2.2], [3.077, 5.329, 2.2], [0.0, 1.776, 2.831], [1.538, 4.441, 2.831], [-4.615, 4.441, 2.831], [4.615, 4.441, 2.831], [-3.077, 1.776, 2.831], [-1.538, 4.441, 2.831], [0.0, 7.105, 2.831], [0.003, 1.774, 4.718], [1.543, 4.437, 4.717], [-4.608, 4.439, 4.718], [4.616, 4.436, 4.721], [-3.072, 1.78, 4.717], [-1.537, 4.444, 4.72], [-0.002, 7.104, 4.716], [-6.144, 3.55, 5.341], [3.08, 3.545, 5.353], [-3.07, 3.555, 5.356], [-1.538, 6.217, 5.358], [-1.539, 0.884, 5.341], [0.002, 3.555, 5.342], [1.54, 6.218, 5.332], [1.544, 6.215, 7.205], [0.005, 3.548, 7.226], [-6.142, 3.55, 7.226], [-1.532, 0.883, 7.226], [3.08, 3.533, 7.25], [-3.056, 3.555, 7.254], [-1.54, 6.225, 7.258], [0.014, 0.012, 7.846], [3.068, 5.314, 7.837], [1.533, 2.657, 7.853], [-1.524, 2.651, 7.855], [-4.592, 2.657, 7.86], [0.007, 5.334, 7.856], [-3.068, 5.327, 7.902], [2.857, 5.265, 9.693], [0.031, 0.31, 9.716], [1.299, 2.514, 9.73], [-4.442, 2.516, 9.731], [-1.314, 2.522, 9.734], [0.099, 5.465, 9.725], [-3.05, 5.337, 9.805], [-1.47, 6.46, 11.132], [2.91, 3.436, 11.167], [-2.892, 3.478, 11.244], [-1.779, 0.738, 11.196], [-5.868, 3.471, 11.306], [0.001, 3.737, 11.316], [1.549, 6.206, 11.465], [-0.411, 0.376, 13.483], [-3.036, 1.29, 13.513], [-1.589, 5.36, 13.55], [-5.681, 1.98, 13.549], [1.086, 4.662, 13.616], [3.66, 3.852, 13.726], [1.603, 2.071, 13.689], [-3.85, 3.847, 13.71], [-1.032, 2.904, 13.735], [-2.088, 4.053, 15.82], [-4.615, 4.992, 15.864], [0.522, 3.216, 15.827], [2.574, 4.957, 15.845], [-0.062, 5.84, 15.743], [-2.483, 6.724, 15.837], [-6.672, 3.154, 15.825], [-1.547, 1.335, 15.854], [-4.146, 2.22, 15.804], [-1.01, 7.034, 18.036], [4.196, 5.46, 18.29], [1.578, 6.151, 18.045], [-2.661, 2.675, 17.916], [-5.125, 3.471, 17.958], [0.159, 1.735, 17.93], [2.083, 3.486, 18.113], [-0.521, 4.333, 18.089], [-3.097, 5.28, 18.118]]}}, {"contact_face": "(001)", "contact_strains_percent": [-2.0, -4.8], "area_angstrom2": 57.4, "formula": "C56Pd50Si64V18", "electron_barrier_eV": 0.95, "hole_barrier_eV": 1.96, "interface_energy_J_per_m2": 0.98, "rough_electron_barrier_at_the_opposite_face_eV": 0.91, "k_mesh": [6, 4, 1], "largest_force_eV_per_angstrom": 0.059, "relaxation_settled": true, "thickest_mixed_layer_angstrom": 0.4, "contact_atoms": 68, "contact_atoms_over_3.6_angstrom_from_the_semiconductors": 51, "structure_from_the_learned_potential": {"lattice_angstrom": [[4.615, 2.664, 0.0], [-7.692, 7.993, 0.0], [-4.894, 3.049, 39.598]], "species": ["V", "V", "V", "V", "V", "V", "Pd", "Pd", "Pd", "Pd", "Pd", "Pd", "Pd", "Si", "Pd", "Pd", "Pd", "Pd", "Pd", "Pd", "Si", "Si", "Si", "Si", "Si", "Si", "Si", "C", "C", "C", "C", "C", "C", "C", "Si", "Si", "Si", "Si", "Si", "Si", "Si", "C", "C", "C", "C", "C", "C", "C", "Si", "Si", "Si", "Si", "Si", "Si", "Si", "C", "C", "C", "C", "C", "C", "C", "Si", "Si", "Si", "Si", "Si", "Si", "Si", "C", "C", "C", "C", "C", "C", "C", "Si", "Si", "Si", "Si", "Si", "Si", "Si", "C", "C", "C", "C", "C", "C", "C", "Si", "Si", "Si", "Si", "Si", "Si", "Si", "C", "C", "C", "C", "C", "C", "C", "Si", "Si", "Si", "Si", "Si", "Si", "Si", "C", "C", "C", "C", "C", "C", "C", "Si", "Si", "Si", "Si", "Si", "Si", "Si", "C", "C", "C", "C", "C", "C", "C", "Si", "Si", "Si", "Si", "Si", "Si", "Si", "Pd", "Pd", "Pd", "Pd", "Pd", "Pd", "Pd", "Pd", "Pd", "Pd", "Pd", "Pd", "Pd", "V", "V", "V", "V", "V", "V", "Pd", "Pd", "Pd", "Pd", "Pd", "Pd", "Pd", "Pd", "Pd", "Pd", "Pd", "Pd", "V", "V", "V", "V", "V", "V", "Pd", "Pd", "Pd", "Pd", "Pd", "Pd", "Pd", "Pd", "Pd", "Pd", "Pd", "Pd"], "cartesian_positions_angstrom": [[-5.1, 7.167, -16.277], [0.766, 2.292, -16.319], [-2.813, 8.508, -16.255], [3.067, 3.64, -16.277], [-3.365, 4.097, -15.334], [-1.068, 5.456, -15.348], [-1.101, 2.83, -14.566], [1.174, 4.171, -14.554], [-4.849, 9.422, -14.807], [-7.136, 8.062, -14.81], [-3.301, 6.703, -14.51], [-1.011, 8.057, -14.524], [0.039, 6.174, -12.846], [2.154, 5.102, -12.592], [-2.207, 4.815, -12.804], [3.519, 3.157, -12.599], [-2.853, 8.656, -12.463], [0.122, 3.24, -12.187], [-4.554, 6.275, -12.159], [-5.913, 8.796, -12.339], [-3.077, 7.141, -10.438], [-4.612, 9.77, -10.469], [0.015, 7.091, -10.451], [-6.167, 7.106, -10.442], [-1.566, 4.453, -10.439], [-0.004, 1.72, -10.388], [1.564, 4.463, -10.338], [-1.552, 6.238, -9.819], [-3.086, 8.9, -9.769], [-0.01, 3.559, -9.786], [-4.618, 6.221, -9.769], [-6.149, 8.876, -9.76], [3.073, 3.533, -9.732], [-3.078, 3.572, -9.724], [-1.542, 6.226, -7.897], [-4.606, 6.221, -7.882], [-3.076, 8.884, -7.864], [-6.151, 8.877, -7.862], [-0.008, 3.547, -7.875], [3.081, 3.548, -7.842], [-3.078, 3.561, -7.856], [-1.528, 8.0, -7.265], [-4.614, 7.994, -7.254], [1.534, 2.662, -7.249], [-0.011, 5.329, -7.266], [-3.073, 5.337, -7.254], [-7.687, 7.99, -7.241], [-1.539, 2.667, -7.242], [-4.61, 7.995, -5.352], [-3.072, 5.332, -5.355], [-1.54, 7.994, -5.358], [-1.534, 2.672, -5.35], [-0.006, 5.328, -5.359], [0.003, 0.003, -5.346], [1.544, 2.664, -5.343], [1.541, 0.886, -4.721], [-4.615, 6.217, -4.726], [-3.075, 8.886, -4.721], [-3.08, 3.55, -4.726], [-1.537, 6.22, -4.722], [3.081, 3.562, -4.72], [0.006, 3.554, -4.721], [1.538, 0.888, -2.831], [-4.615, 6.217, -2.831], [-3.077, 8.882, -2.831], [-3.077, 3.553, -2.831], [-1.538, 6.217, -2.831], [3.077, 3.553, -2.831], [0.0, 3.553, -2.831], [0.0, 1.776, -2.204], [-6.153, 7.105, -2.204], [-4.615, 9.77, -2.204], [0.0, 7.105, -2.204], [-3.077, 7.105, -2.204], [1.538, 4.441, -2.204], [-1.538, 4.441, -2.204], [0.0, 1.776, -0.317], [-6.153, 7.105, -0.317], [-4.615, 9.77, -0.317], [0.0, 7.105, -0.317], [-3.077, 7.105, -0.317], [1.538, 4.441, -0.317], [-1.538, 4.441, -0.317], [-4.615, 7.993, 0.307], [-3.077, 5.329, 0.307], [-1.538, 7.993, 0.307], [-1.538, 2.664, 0.307], [0.0, 5.329, 0.307], [0.0, 0.0, 0.307], [1.538, 2.664, 0.307], [-4.615, 7.993, 2.2], [-3.077, 5.329, 2.2], [-1.538, 7.993, 2.2], [-1.538, 2.664, 2.2], [0.0, 5.329, 2.2], [0.0, 0.0, 2.2], [1.538, 2.664, 2.2], [0.0, 1.776, 2.831], [-6.153, 7.105, 2.831], [-4.615, 9.77, 2.831], [0.0, 7.105, 2.831], [-3.077, 7.105, 2.831], [1.538, 4.441, 2.831], [-1.538, 4.441, 2.831], [0.005, 1.77, 4.711], [-6.156, 7.106, 4.714], [-4.613, 9.765, 4.713], [-0.002, 7.107, 4.715], [-3.076, 7.108, 4.721], [1.544, 4.44, 4.708], [-1.536, 4.442, 4.71], [1.544, 0.884, 5.356], [-4.619, 6.219, 5.348], [-3.076, 8.886, 5.361], [-3.079, 3.555, 5.344], [-1.535, 6.215, 5.356], [3.079, 3.547, 5.342], [0.005, 3.554, 5.325], [-1.535, 6.211, 7.242], [0.012, 3.544, 7.192], [3.076, 3.547, 7.225], [-4.628, 6.221, 7.234], [-3.082, 8.884, 7.25], [-6.152, 8.873, 7.244], [-3.075, 3.548, 7.235], [-3.086, 5.327, 7.845], [-1.526, 2.672, 7.818], [-1.542, 7.99, 7.878], [1.539, 2.663, 7.848], [-4.615, 7.988, 7.883], [-0.007, 0.005, 7.883], [0.007, 5.303, 7.875], [-1.274, 2.637, 9.675], [-3.107, 5.541, 9.71], [-1.844, 7.906, 9.748], [1.24, 2.525, 9.711], [-4.315, 7.822, 9.758], [-0.015, 0.358, 9.75], [0.094, 5.144, 9.756], [-2.958, 3.585, 11.016], [-4.815, 6.001, 11.242], [2.75, 3.585, 11.128], [-5.862, 8.756, 11.208], [-3.09, 9.261, 11.295], [-0.044, 3.546, 11.655], [-1.412, 6.115, 11.19], [-0.072, 0.971, 13.289], [-3.844, 7.497, 13.529], [0.162, 5.983, 13.352], [-1.533, 8.823, 13.625], [2.213, 2.322, 13.432], [-2.167, 4.675, 13.371], [-3.587, 9.742, 15.027], [-1.756, 6.602, 15.017], [-5.891, 8.366, 15.043], [0.017, 3.477, 14.312], [2.361, 4.823, 14.196], [-4.067, 5.245, 15.015], [1.9, 2.916, 16.1], [0.434, 5.46, 15.971], [-1.491, 8.781, 16.373], [-0.409, 1.57, 16.064], [-1.886, 4.131, 15.981], [-3.798, 7.454, 16.337], [2.224, 5.013, 18.005], [-3.958, 5.066, 17.794], [-5.969, 8.548, 17.629], [-0.085, 3.681, 18.003], [-1.648, 6.392, 17.791], [-3.661, 9.88, 17.631], [-2.07, 4.45, 19.489], [-3.839, 7.522, 18.924], [2.041, 2.654, 19.117], [0.24, 5.782, 19.489], [-1.539, 8.852, 18.937], [-0.262, 1.323, 19.116], [2.417, 4.676, 20.724], [-4.258, 5.581, 20.62], [-5.865, 8.357, 20.383], [0.11, 3.343, 20.73], [-1.951, 6.912, 20.629], [-3.56, 9.692, 20.385], [-2.072, 4.47, 22.008], [-4.044, 7.862, 22.441], [2.21, 2.37, 22.412], [0.234, 5.799, 22.007], [-1.736, 9.198, 22.446], [-0.097, 1.038, 22.412]]}, "structure_relaxed_in_r2scan": {"lattice_angstrom": [[4.615, 2.664, 0.0], [-7.692, 7.993, 0.0], [-4.835, 3.068, 39.5]], "species": ["V", "V", "V", "V", "V", "V", "Pd", "Pd", "Pd", "Pd", "Pd", "Pd", "Pd", "Si", "Pd", "Pd", "Pd", "Pd", "Pd", "Pd", "Si", "Si", "Si", "Si", "Si", "Si", "Si", "C", "C", "C", "C", "C", "C", "C", "Si", "Si", "Si", "Si", "Si", "Si", "Si", "C", "C", "C", "C", "C", "C", "C", "Si", "Si", "Si", "Si", "Si", "Si", "Si", "C", "C", "C", "C", "C", "C", "C", "Si", "Si", "Si", "Si", "Si", "Si", "Si", "C", "C", "C", "C", "C", "C", "C", "Si", "Si", "Si", "Si", "Si", "Si", "Si", "C", "C", "C", "C", "C", "C", "C", "Si", "Si", "Si", "Si", "Si", "Si", "Si", "C", "C", "C", "C", "C", "C", "C", "Si", "Si", "Si", "Si", "Si", "Si", "Si", "C", "C", "C", "C", "C", "C", "C", "Si", "Si", "Si", "Si", "Si", "Si", "Si", "C", "C", "C", "C", "C", "C", "C", "Si", "Si", "Si", "Si", "Si", "Si", "Si", "Pd", "Pd", "Pd", "Pd", "Pd", "Pd", "Pd", "Pd", "Pd", "Pd", "Pd", "Pd", "Pd", "V", "V", "V", "V", "V", "V", "Pd", "Pd", "Pd", "Pd", "Pd", "Pd", "Pd", "Pd", "Pd", "Pd", "Pd", "Pd", "V", "V", "V", "V", "V", "V", "Pd", "Pd", "Pd", "Pd", "Pd", "Pd", "Pd", "Pd", "Pd", "Pd", "Pd", "Pd"], "cartesian_positions_angstrom": [[-5.138, 7.119, -16.253], [0.726, 2.255, -16.271], [-2.866, 8.464, -16.204], [3.013, 3.603, -16.214], [-3.42, 4.039, -15.354], [-1.099, 5.416, -15.372], [-1.157, 2.812, -14.53], [1.118, 4.15, -14.496], [-4.894, 9.37, -14.762], [-7.17, 8.005, -14.769], [-3.318, 6.626, -14.494], [-1.038, 8.008, -14.504], [-0.008, 6.152, -12.812], [2.098, 5.057, -12.566], [-2.252, 4.802, -12.768], [3.466, 3.083, -12.625], [-2.86, 8.602, -12.487], [-0.049, 3.184, -12.154], [-4.584, 6.276, -12.156], [-5.989, 8.816, -12.308], [-3.058, 7.151, -10.454], [-4.607, 9.793, -10.466], [0.036, 7.086, -10.464], [-6.165, 7.109, -10.437], [-1.554, 4.468, -10.432], [0.002, 1.723, -10.357], [1.588, 4.484, -10.331], [-1.531, 6.248, -9.811], [-3.086, 8.911, -9.769], [0.012, 3.577, -9.774], [-4.602, 6.221, -9.785], [-6.137, 8.882, -9.751], [3.084, 3.545, -9.709], [-3.059, 3.585, -9.713], [-1.531, 6.231, -7.899], [-4.602, 6.225, -7.892], [-3.069, 8.894, -7.876], [-6.138, 8.885, -7.861], [0.005, 3.558, -7.871], [3.088, 3.549, -7.84], [-3.067, 3.572, -7.853], [-1.527, 8.004, -7.264], [-4.602, 7.997, -7.254], [1.541, 2.667, -7.24], [0.002, 5.338, -7.255], [-3.067, 5.349, -7.249], [-7.676, 7.997, -7.234], [-1.528, 2.671, -7.238], [-4.608, 7.995, -5.354], [-3.071, 5.34, -5.355], [-1.531, 7.997, -5.36], [-1.532, 2.67, -5.347], [0.001, 5.334, -5.355], [0.008, 0.001, -5.345], [1.539, 2.667, -5.346], [1.546, 0.89, -4.718], [-4.612, 6.221, -4.722], [-3.07, 8.882, -4.722], [-3.074, 3.559, -4.724], [-1.534, 6.223, -4.722], [3.08, 3.554, -4.719], [0.004, 3.558, -4.717], [1.538, 0.888, -2.831], [-4.615, 6.217, -2.831], [-3.077, 8.882, -2.831], [-3.077, 3.553, -2.831], [-1.538, 6.217, -2.831], [3.077, 3.553, -2.831], [0.0, 3.553, -2.831], [0.0, 1.776, -2.204], [-6.153, 7.105, -2.204], [-4.615, 9.77, -2.204], [0.0, 7.105, -2.204], [-3.077, 7.105, -2.204], [1.538, 4.441, -2.204], [-1.538, 4.441, -2.204], [0.0, 1.776, -0.317], [-6.153, 7.105, -0.317], [-4.615, 9.77, -0.317], [0.0, 7.105, -0.317], [-3.077, 7.105, -0.317], [1.538, 4.441, -0.317], [-1.538, 4.441, -0.317], [-4.615, 7.993, 0.307], [-3.077, 5.329, 0.307], [-1.538, 7.993, 0.307], [-1.538, 2.664, 0.307], [0.0, 5.329, 0.307], [0.0, 0.0, 0.307], [1.538, 2.664, 0.307], [-4.615, 7.993, 2.2], [-3.077, 5.329, 2.2], [-1.538, 7.993, 2.2], [-1.538, 2.664, 2.2], [0.0, 5.329, 2.2], [0.0, 0.0, 2.2], [1.538, 2.664, 2.2], [0.0, 1.776, 2.831], [-6.153, 7.105, 2.831], [-4.615, 9.77, 2.831], [0.0, 7.105, 2.831], [-3.077, 7.105, 2.831], [1.538, 4.441, 2.831], [-1.538, 4.441, 2.831], [-0.0, 1.775, 4.718], [-6.156, 7.107, 4.718], [-4.618, 9.772, 4.718], [-0.002, 7.107, 4.721], [-3.079, 7.109, 4.724], [1.54, 4.446, 4.715], [-1.544, 4.443, 4.719], [1.54, 0.886, 5.351], [-4.621, 6.219, 5.348], [-3.08, 8.889, 5.351], [-3.082, 3.554, 5.357], [-1.538, 6.219, 5.355], [3.074, 3.553, 5.345], [0.001, 3.558, 5.327], [-1.543, 6.221, 7.246], [0.002, 3.553, 7.2], [3.072, 3.556, 7.236], [-4.627, 6.224, 7.236], [-3.086, 8.894, 7.243], [-6.153, 8.88, 7.244], [-3.078, 3.553, 7.256], [-3.089, 5.336, 7.847], [-1.526, 2.675, 7.827], [-1.552, 8.002, 7.869], [1.528, 2.668, 7.848], [-4.611, 7.992, 7.878], [-0.006, 0.015, 7.876], [-0.004, 5.314, 7.886], [-1.288, 2.629, 9.69], [-3.118, 5.483, 9.708], [-1.8, 7.935, 9.743], [1.252, 2.535, 9.721], [-4.334, 7.85, 9.758], [-0.005, 0.336, 9.748], [0.048, 5.225, 9.781], [-2.939, 3.57, 11.03], [-4.784, 6.046, 11.236], [2.784, 3.554, 11.125], [-5.874, 8.771, 11.225], [-3.072, 9.23, 11.297], [-0.021, 3.563, 11.628], [-1.494, 6.166, 11.211], [-0.087, 1.024, 13.285], [-3.827, 7.496, 13.515], [0.148, 5.982, 13.346], [-1.505, 8.805, 13.61], [2.205, 2.362, 13.421], [-2.153, 4.634, 13.377], [-3.578, 9.757, 14.991], [-1.768, 6.591, 15.005], [-5.877, 8.378, 15.004], [0.007, 3.494, 14.308], [2.355, 4.829, 14.285], [-4.053, 5.222, 15.027], [1.915, 2.883, 16.08], [0.412, 5.473, 16.005], [-1.497, 8.789, 16.348], [-0.388, 1.54, 16.041], [-1.898, 4.144, 16.023], [-3.806, 7.46, 16.315], [2.264, 4.929, 17.966], [-3.973, 5.086, 17.772], [-5.968, 8.536, 17.616], [-0.048, 3.6, 17.977], [-1.665, 6.415, 17.769], [-3.661, 9.866, 17.621], [-2.055, 4.419, 19.402], [-3.84, 7.514, 18.906], [2.055, 2.621, 19.137], [0.254, 5.743, 19.409], [-1.533, 8.848, 18.916], [-0.24, 1.294, 19.145], [2.412, 4.686, 20.691], [-4.239, 5.537, 20.573], [-5.847, 8.327, 20.369], [0.105, 3.35, 20.709], [-1.932, 6.87, 20.578], [-3.539, 9.662, 20.374], [-2.072, 4.458, 21.954], [-4.016, 7.812, 22.378], [2.211, 2.37, 22.344], [0.233, 5.788, 21.954], [-1.706, 9.15, 22.388], [-0.096, 1.034, 22.342]]}}, {"contact_face": "(001)", "contact_strains_percent": [2.0, -2.0], "area_angstrom2": 41.0, "formula": "C40Pd31Si45V12", "electron_barrier_eV": 1.13, "hole_barrier_eV": 1.77, "interface_energy_J_per_m2": 1.2, "rough_electron_barrier_at_the_opposite_face_eV": 1.2, "k_mesh": [6, 4, 1], "largest_force_eV_per_angstrom": 0.114, "relaxation_settled": true, "thickest_mixed_layer_angstrom": 0.0, "contact_atoms": 43, "contact_atoms_over_3.6_angstrom_from_the_semiconductors": 30, "structure_from_the_learned_potential": {"lattice_angstrom": [[4.615, 2.664, 0.0], [-6.153, 5.329, 0.0], [5.196, -0.642, 37.231]], "species": ["V", "V", "V", "V", "Pd", "Pd", "Pd", "Pd", "Pd", "Pd", "Si", "Si", "Si", "Si", "Si", "C", "C", "C", "C", "C", "Si", "Si", "Si", "Si", "Si", "C", "C", "C", "C", "C", "Si", "Si", "Si", "Si", "Si", "C", "C", "C", "C", "C", "Si", "Si", "Si", "Si", "Si", "C", "C", "C", "C", "C", "Si", "Si", "Si", "Si", "Si", "C", "C", "C", "C", "C", "Si", "Si", "Si", "Si", "Si", "C", "C", "C", "C", "C", "Si", "Si", "Si", "Si", "Si", "C", "C", "C", "C", "C", "Si", "Si", "Si", "Si", "Si", "C", "C", "C", "C", "C", "Si", "Si", "Si", "Si", "Si", "Pd", "Pd", "Pd", "Pd", "Pd", "Pd", "Pd", "Pd", "Pd", "V", "V", "V", "V", "Pd", "Pd", "Pd", "Pd", "Pd", "Pd", "Pd", "Pd", "V", "V", "V", "V", "Pd", "Pd", "Pd", "Pd", "Pd", "Pd", "Pd", "Pd"], "cartesian_positions_angstrom": [[-0.538, 4.957, -14.581], [1.296, 1.836, -14.556], [-2.796, 3.723, -14.518], [-0.991, 0.512, -14.52], [1.608, 3.99, -12.945], [-3.057, 6.723, -12.77], [-0.668, 2.626, -12.925], [0.698, 0.269, -12.536], [-0.766, 5.515, -12.304], [-3.004, 3.961, -12.102], [-0.017, 1.757, -10.526], [1.524, 4.439, -10.472], [3.072, 1.774, -10.424], [-4.634, 4.468, -10.331], [-1.52, 4.432, -10.275], [3.07, 3.559, -9.827], [1.525, 0.917, -9.765], [0.017, 3.523, -9.79], [-3.087, 3.536, -9.72], [-1.548, 6.225, -9.721], [3.078, 3.561, -7.907], [1.533, 0.902, -7.866], [0.012, 3.541, -7.879], [-3.081, 3.55, -7.841], [-1.543, 6.221, -7.833], [-1.533, 2.663, -7.259], [-0.005, 0.012, -7.255], [1.549, 2.673, -7.257], [-0.003, 5.319, -7.246], [-3.086, 5.331, -7.244], [-3.08, 5.33, -5.345], [-1.534, 2.663, -5.353], [0.0, 5.325, -5.346], [-0.001, 0.006, -5.352], [1.544, 2.669, -5.354], [1.537, 0.892, -4.722], [-3.075, 3.551, -4.723], [-1.538, 6.219, -4.724], [3.078, 3.555, -4.72], [0.003, 3.55, -4.722], [1.538, 0.888, -2.831], [-3.077, 3.553, -2.831], [-1.538, 6.217, -2.831], [3.077, 3.553, -2.831], [0.0, 3.553, -2.831], [0.0, 1.776, -2.204], [-4.615, 4.441, -2.204], [-3.077, 7.105, -2.204], [1.538, 4.441, -2.204], [-1.538, 4.441, -2.204], [0.0, 1.776, -0.317], [-4.615, 4.441, -0.317], [-3.077, 7.105, -0.317], [1.538, 4.441, -0.317], [-1.538, 4.441, -0.317], [-3.077, 5.329, 0.307], [-1.538, 2.664, 0.307], [0.0, 5.329, 0.307], [0.0, 0.0, 0.307], [1.538, 2.664, 0.307], [-3.077, 5.329, 2.2], [-1.538, 2.664, 2.2], [0.0, 5.329, 2.2], [0.0, 0.0, 2.2], [1.538, 2.664, 2.2], [0.0, 1.776, 2.831], [-4.615, 4.441, 2.831], [-3.077, 7.105, 2.831], [1.538, 4.441, 2.831], [-1.538, 4.441, 2.831], [-0.003, 1.774, 4.706], [-4.615, 4.433, 4.718], [-3.074, 7.105, 4.716], [1.542, 4.44, 4.716], [-1.544, 4.44, 4.718], [1.538, 0.884, 5.324], [-3.078, 3.548, 5.372], [-1.54, 6.214, 5.37], [3.079, 3.552, 5.358], [-0.002, 3.553, 5.325], [1.534, 0.885, 7.192], [-0.003, 3.547, 7.193], [3.079, 3.55, 7.251], [-1.542, 6.215, 7.269], [-3.077, 3.546, 7.271], [1.528, 2.656, 7.809], [-1.524, 2.662, 7.869], [0.01, 0.008, 7.869], [-3.093, 5.332, 7.878], [-0.004, 5.309, 7.878], [1.347, 2.547, 9.68], [-3.39, 5.459, 9.742], [-0.044, 4.989, 9.742], [0.292, 0.164, 9.749], [-1.253, 2.833, 9.751], [3.188, 2.008, 11.038], [1.793, 4.414, 11.038], [-1.868, 4.628, 11.292], [-4.615, 4.06, 11.288], [0.026, 1.792, 11.64], [-3.988, 6.076, 13.254], [0.192, 4.163, 13.257], [-2.096, 2.794, 13.362], [-1.701, 7.441, 13.361], [0.028, 1.79, 14.548], [-4.213, 3.776, 14.628], [-1.911, 5.116, 14.628], [2.314, 3.108, 14.644], [-4.022, 6.116, 15.934], [0.211, 4.113, 15.941], [-1.714, 7.45, 15.983], [-2.094, 2.781, 15.989], [2.327, 3.11, 17.359], [-4.214, 3.786, 17.365], [0.026, 1.78, 17.362], [-1.909, 5.122, 17.368], [-2.099, 2.779, 18.678], [-4.021, 6.107, 18.7], [0.203, 4.115, 18.674], [-1.718, 7.446, 18.708], [2.291, 3.168, 20.027], [-4.186, 3.73, 20.043], [-0.012, 1.833, 20.021], [-1.878, 5.061, 20.048], [-2.098, 2.785, 21.662], [-4.019, 6.121, 21.448], [0.212, 4.107, 21.678], [-1.72, 7.442, 21.427]]}, "structure_relaxed_in_r2scan": {"lattice_angstrom": [[4.615, 2.664, 0.0], [-6.153, 5.329, 0.0], [5.244, -0.706, 37.216]], "species": ["V", "V", "V", "V", "Pd", "Pd", "Pd", "Pd", "Pd", "Pd", "Si", "Si", "Si", "Si", "Si", "C", "C", "C", "C", "C", "Si", "Si", "Si", "Si", "Si", "C", "C", "C", "C", "C", "Si", "Si", "Si", "Si", "Si", "C", "C", "C", "C", "C", "Si", "Si", "Si", "Si", "Si", "C", "C", "C", "C", "C", "Si", "Si", "Si", "Si", "Si", "C", "C", "C", "C", "C", "Si", "Si", "Si", "Si", "Si", "C", "C", "C", "C", "C", "Si", "Si", "Si", "Si", "Si", "C", "C", "C", "C", "C", "Si", "Si", "Si", "Si", "Si", "C", "C", "C", "C", "C", "Si", "Si", "Si", "Si", "Si", "Pd", "Pd", "Pd", "Pd", "Pd", "Pd", "Pd", "Pd", "Pd", "V", "V", "V", "V", "Pd", "Pd", "Pd", "Pd", "Pd", "Pd", "Pd", "Pd", "V", "V", "V", "V", "Pd", "Pd", "Pd", "Pd", "Pd", "Pd", "Pd", "Pd"], "cartesian_positions_angstrom": [[-0.604, 5.051, -14.53], [1.277, 1.889, -14.57], [-2.852, 3.793, -14.472], [-1.032, 0.558, -14.515], [1.592, 3.999, -12.954], [-3.057, 6.699, -12.829], [-0.672, 2.626, -12.931], [0.679, 0.282, -12.564], [-0.762, 5.502, -12.241], [-3.002, 3.943, -12.107], [-0.021, 1.75, -10.546], [1.529, 4.419, -10.491], [3.079, 1.761, -10.474], [-4.626, 4.471, -10.332], [-1.507, 4.408, -10.27], [3.073, 3.54, -9.82], [1.533, 0.914, -9.767], [0.025, 3.506, -9.765], [-3.081, 3.526, -9.72], [-1.54, 6.215, -9.727], [3.08, 3.549, -7.917], [1.538, 0.899, -7.88], [0.019, 3.53, -7.877], [-3.074, 3.543, -7.846], [-1.533, 6.216, -7.845], [-1.53, 2.654, -7.25], [0.002, 0.005, -7.25], [1.554, 2.664, -7.242], [0.004, 5.315, -7.238], [-3.079, 5.327, -7.242], [-3.078, 5.328, -5.35], [-1.533, 2.658, -5.356], [0.002, 5.322, -5.348], [0.0, 0.003, -5.356], [1.546, 2.665, -5.354], [1.539, 0.888, -4.718], [-3.073, 3.55, -4.719], [-1.537, 6.218, -4.72], [3.08, 3.551, -4.715], [0.003, 3.548, -4.717], [1.538, 0.888, -2.831], [-3.077, 3.553, -2.831], [-1.538, 6.217, -2.831], [3.077, 3.553, -2.831], [0.0, 3.553, -2.831], [0.0, 1.776, -2.204], [-4.615, 4.441, -2.204], [-3.077, 7.105, -2.204], [1.538, 4.441, -2.204], [-1.538, 4.441, -2.204], [0.0, 1.776, -0.317], [-4.615, 4.441, -0.317], [-3.077, 7.105, -0.317], [1.538, 4.441, -0.317], [-1.538, 4.441, -0.317], [-3.077, 5.329, 0.307], [-1.538, 2.664, 0.307], [0.0, 5.329, 0.307], [0.0, 0.0, 0.307], [1.538, 2.664, 0.307], [-3.077, 5.329, 2.2], [-1.538, 2.664, 2.2], [0.0, 5.329, 2.2], [0.0, 0.0, 2.2], [1.538, 2.664, 2.2], [0.0, 1.776, 2.831], [-4.615, 4.441, 2.831], [-3.077, 7.105, 2.831], [1.538, 4.441, 2.831], [-1.538, 4.441, 2.831], [-0.006, 1.773, 4.712], [-4.619, 4.433, 4.724], [-3.075, 7.107, 4.723], [1.54, 4.442, 4.724], [-1.547, 4.442, 4.724], [1.536, 0.884, 5.319], [-3.081, 3.55, 5.368], [-1.544, 6.215, 5.368], [3.076, 3.553, 5.359], [-0.006, 3.553, 5.32], [1.531, 0.886, 7.19], [-0.006, 3.546, 7.191], [3.072, 3.55, 7.264], [-1.547, 6.213, 7.276], [-3.084, 3.548, 7.277], [1.518, 2.652, 7.806], [-1.527, 2.668, 7.871], [0.009, 0.008, 7.868], [-3.101, 5.334, 7.877], [-0.008, 5.304, 7.876], [1.335, 2.53, 9.679], [-3.39, 5.481, 9.742], [-0.04, 4.992, 9.738], [0.295, 0.155, 9.748], [-1.267, 2.842, 9.753], [3.187, 2.035, 11.045], [1.791, 4.41, 11.038], [-1.858, 4.638, 11.288], [-4.609, 4.07, 11.28], [0.027, 1.793, 11.646], [-3.972, 6.046, 13.218], [0.173, 4.185, 13.229], [-2.1, 2.805, 13.341], [-1.684, 7.429, 13.343], [0.059, 1.813, 14.5], [-4.204, 3.784, 14.629], [-1.899, 5.114, 14.614], [2.34, 3.116, 14.64], [-4.012, 6.124, 15.912], [0.226, 4.115, 15.928], [-1.709, 7.457, 15.971], [-2.083, 2.78, 15.975], [2.332, 3.112, 17.363], [-4.206, 3.792, 17.364], [0.032, 1.783, 17.362], [-1.901, 5.126, 17.364], [-2.088, 2.788, 18.66], [-4.011, 6.117, 18.697], [0.212, 4.119, 18.665], [-1.708, 7.452, 18.703], [2.301, 3.17, 20.039], [-4.18, 3.736, 20.048], [-0.007, 1.833, 20.036], [-1.874, 5.066, 20.053], [-2.089, 2.783, 21.626], [-4.031, 6.136, 21.45], [0.219, 4.107, 21.653], [-1.711, 7.438, 21.45]]}}, {"contact_face": "(110)", "contact_strains_percent": [1.1, -1.4], "area_angstrom2": 57.4, "formula": "C63Pd37Si71V13", "electron_barrier_eV": 1.32, "hole_barrier_eV": 1.59, "interface_energy_J_per_m2": 1.34, "rough_electron_barrier_at_the_opposite_face_eV": 0.63, "k_mesh": [4, 4, 1], "largest_force_eV_per_angstrom": 0.039, "relaxation_settled": true, "thickest_mixed_layer_angstrom": 2.2, "contact_atoms": 50, "contact_atoms_over_3.6_angstrom_from_the_semiconductors": 28, "structure_from_the_learned_potential": {"lattice_angstrom": [[6.153, 5.329, 0.0], [-7.692, 2.664, 0.0], [3.651, 0.656, 37.577]], "species": ["V", "V", "V", "Pd", "Pd", "Pd", "Pd", "Pd", "Pd", "Pd", "Pd", "Pd", "Pd", "Pd", "Pd", "Pd", "Si", "Si", "Si", "Si", "Si", "Si", "Si", "C", "C", "C", "C", "C", "C", "C", "Si", "Si", "Si", "Si", "Si", "Si", "Si", "C", "C", "C", "C", "C", "C", "C", "Si", "Si", "Si", "Si", "Si", "Si", "Si", "C", "C", "C", "C", "C", "C", "C", "Si", "Si", "Si", "Si", "Si", "Si", "Si", "C", "C", "C", "C", "C", "C", "C", "Si", "Si", "Si", "Si", "Si", "Si", "Si", "C", "C", "C", "C", "C", "C", "C", "Si", "Si", "Si", "Si", "Si", "Si", "Si", "C", "C", "C", "C", "C", "C", "C", "Si", "Si", "Si", "Si", "Si", "Si", "Si", "C", "C", "C", "C", "C", "C", "C", "Si", "Si", "Si", "Si", "Si", "Si", "Si", "C", "C", "C", "C", "C", "C", "C", "Si", "Si", "Si", "Si", "Si", "Si", "Si", "C", "C", "C", "C", "C", "C", "C", "Si", "Si", "Si", "Si", "Si", "Si", "Pd", "Pd", "Pd", "Pd", "Pd", "V", "Pd", "Si", "Si", "Pd", "Pd", "Pd", "Pd", "Pd", "Pd", "V", "V", "V", "V", "V", "V", "Pd", "Pd", "Pd", "Pd", "Pd", "Pd", "V", "V", "V", "Pd", "Pd", "Pd", "Pd", "Pd", "Pd"], "cartesian_positions_angstrom": [[2.198, 3.6, -14.68], [-2.338, 2.668, -14.659], [-0.784, 7.203, -14.634], [1.775, 6.264, -14.693], [4.304, 5.322, -14.58], [-0.339, 4.633, -14.553], [-4.894, 3.585, -14.57], [-2.935, 5.358, -14.486], [0.16, 1.848, -14.497], [-3.013, 3.554, -12.307], [3.062, 3.546, -12.301], [-1.5, 6.32, -12.295], [-6.196, 3.506, -12.222], [0.081, 3.506, -12.201], [-1.575, 1.052, -12.206], [1.499, 6.215, -12.144], [-1.532, 4.43, -10.438], [4.62, 4.454, -10.435], [-4.625, 4.44, -10.43], [-3.077, 1.789, -10.411], [1.54, 4.432, -10.406], [-0.012, 7.112, -10.401], [0.001, 1.781, -10.395], [3.085, 3.554, -9.777], [-1.545, 6.207, -9.776], [-3.084, 3.561, -9.773], [-1.537, 0.888, -9.755], [-6.155, 3.558, -9.748], [1.538, 6.22, -9.756], [-0.002, 3.554, -9.742], [3.081, 3.553, -7.869], [-1.539, 6.216, -7.868], [-3.077, 3.556, -7.866], [-1.539, 0.889, -7.859], [1.538, 6.219, -7.861], [-6.151, 3.555, -7.854], [0.0, 3.556, -7.853], [-1.538, 7.993, -7.256], [-3.075, 5.33, -7.259], [3.076, 5.329, -7.258], [-4.613, 2.666, -7.255], [1.541, 2.667, -7.254], [-0.0, 5.333, -7.254], [-1.54, 2.666, -7.255], [-4.612, 2.665, -5.348], [-3.076, 5.33, -5.35], [-1.538, 2.666, -5.348], [-0.0, 5.331, -5.348], [0.001, 0.001, -5.349], [1.541, 2.666, -5.348], [3.077, 5.329, -5.35], [-6.152, 3.553, -4.727], [3.078, 3.553, -4.725], [-3.076, 3.554, -4.725], [-1.539, 6.218, -4.725], [-1.538, 0.889, -4.727], [0.001, 3.554, -4.726], [1.539, 6.217, -4.726], [-6.153, 3.553, -2.831], [3.077, 3.553, -2.831], [-3.077, 3.553, -2.831], [-1.538, 6.217, -2.831], [-1.538, 0.888, -2.831], [0.0, 3.553, -2.831], [1.538, 6.217, -2.831], [0.0, 1.776, -2.204], [1.538, 4.441, -2.204], [-4.615, 4.441, -2.204], [4.615, 4.441, -2.204], [-3.077, 1.776, -2.204], [-1.538, 4.441, -2.204], [0.0, 7.105, -2.204], [0.0, 1.776, -0.317], [1.538, 4.441, -0.317], [-4.615, 4.441, -0.317], [4.615, 4.441, -0.317], [-3.077, 1.776, -0.317], [-1.538, 4.441, -0.317], [0.0, 7.105, -0.317], [-4.615, 2.664, 0.307], [-3.077, 5.329, 0.307], [-1.538, 2.664, 0.307], [0.0, 5.329, 0.307], [0.0, 0.0, 0.307], [1.538, 2.664, 0.307], [3.077, 5.329, 0.307], [-4.615, 2.664, 2.2], [-3.077, 5.329, 2.2], [-1.538, 2.664, 2.2], [0.0, 5.329, 2.2], [0.0, 0.0, 2.2], [1.538, 2.664, 2.2], [3.077, 5.329, 2.2], [0.0, 1.776, 2.831], [1.538, 4.441, 2.831], [-4.615, 4.441, 2.831], [4.615, 4.441, 2.831], [-3.077, 1.776, 2.831], [-1.538, 4.441, 2.831], [0.0, 7.105, 2.831], [-0.0, 1.773, 4.718], [1.538, 4.438, 4.72], [-4.614, 4.44, 4.72], [4.614, 4.439, 4.718], [-3.076, 1.773, 4.717], [-1.538, 4.439, 4.718], [0.002, 7.105, 4.717], [-6.153, 3.551, 5.351], [3.076, 3.552, 5.349], [-3.076, 3.547, 5.347], [-1.536, 6.217, 5.343], [-1.539, 0.887, 5.351], [-0.002, 3.548, 5.35], [1.539, 6.215, 5.348], [-1.539, 6.214, 7.224], [1.546, 6.213, 7.231], [-3.077, 3.547, 7.232], [0.001, 3.542, 7.235], [-6.156, 3.554, 7.237], [-1.545, 0.887, 7.238], [3.077, 3.553, 7.24], [-3.069, 5.319, 7.837], [0.005, 5.324, 7.848], [-0.006, -0.001, 7.867], [1.538, 2.66, 7.871], [-4.621, 2.658, 7.872], [3.078, 5.333, 7.88], [-1.542, 2.661, 7.881], [0.005, 5.322, 9.721], [-3.098, 5.335, 9.72], [-0.01, 0.002, 9.752], [-4.626, 2.651, 9.76], [-1.55, 2.666, 9.774], [1.576, 2.681, 9.773], [3.084, 5.296, 9.79], [-1.53, 6.207, 10.341], [3.105, 3.544, 10.35], [-3.097, 3.551, 10.38], [0.002, 3.552, 10.381], [-6.168, 3.551, 10.391], [1.534, 6.2, 10.404], [-1.539, 0.896, 10.423], [-1.51, 6.129, 12.211], [-3.39, 3.755, 12.233], [0.03, 3.663, 12.247], [-6.243, 3.608, 12.259], [1.388, 6.05, 12.272], [-1.497, 0.944, 12.311], [3.66, 3.354, 12.501], [-1.791, 2.936, 13.711], [-4.804, 2.611, 13.763], [-1.617, 7.827, 13.835], [3.051, 5.824, 13.922], [-0.091, 5.262, 13.956], [0.975, 2.414, 14.018], [-2.518, 5.302, 14.38], [2.855, 3.603, 14.705], [-0.729, 1.463, 16.16], [0.924, 5.977, 16.2], [-5.828, 3.309, 16.235], [-1.146, 4.173, 16.244], [-3.738, 5.001, 16.406], [3.45, 5.049, 16.492], [-3.238, 2.362, 16.359], [-1.66, 6.84, 16.439], [1.269, 3.32, 16.586], [0.299, 4.547, 18.569], [-4.34, 3.591, 18.626], [4.932, 5.404, 18.605], [-1.767, 2.706, 18.478], [-0.19, 7.151, 18.513], [2.84, 3.559, 18.644], [2.379, 6.304, 18.582], [-2.214, 5.415, 18.573], [0.82, 1.814, 18.538], [-0.703, 5.675, 20.768], [2.344, 2.093, 20.798], [-2.23, 1.253, 20.733], [-2.801, 3.909, 20.787], [0.302, 0.306, 20.757], [1.809, 4.791, 20.839], [-4.783, 2.129, 20.826], [4.406, 3.939, 20.826], [-0.187, 3.059, 20.732]]}, "structure_relaxed_in_r2scan": {"lattice_angstrom": [[6.153, 5.329, 0.0], [-7.692, 2.664, 0.0], [3.596, 0.78, 37.53]], "species": ["V", "V", "V", "Pd", "Pd", "Pd", "Pd", "Pd", "Pd", "Pd", "Pd", "Pd", "Pd", "Pd", "Pd", "Pd", "Si", "Si", "Si", "Si", "Si", "Si", "Si", "C", "C", "C", "C", "C", "C", "C", "Si", "Si", "Si", "Si", "Si", "Si", "Si", "C", "C", "C", "C", "C", "C", "C", "Si", "Si", "Si", "Si", "Si", "Si", "Si", "C", "C", "C", "C", "C", "C", "C", "Si", "Si", "Si", "Si", "Si", "Si", "Si", "C", "C", "C", "C", "C", "C", "C", "Si", "Si", "Si", "Si", "Si", "Si", "Si", "C", "C", "C", "C", "C", "C", "C", "Si", "Si", "Si", "Si", "Si", "Si", "Si", "C", "C", "C", "C", "C", "C", "C", "Si", "Si", "Si", "Si", "Si", "Si", "Si", "C", "C", "C", "C", "C", "C", "C", "Si", "Si", "Si", "Si", "Si", "Si", "Si", "C", "C", "C", "C", "C", "C", "C", "Si", "Si", "Si", "Si", "Si", "Si", "Si", "C", "C", "C", "C", "C", "C", "C", "Si", "Si", "Si", "Si", "Si", "Si", "Pd", "Pd", "Pd", "Pd", "Pd", "V", "Pd", "Si", "Si", "Pd", "Pd", "Pd", "Pd", "Pd", "Pd", "V", "V", "V", "V", "V", "V", "Pd", "Pd", "Pd", "Pd", "Pd", "Pd", "V", "V", "V", "Pd", "Pd", "Pd", "Pd", "Pd", "Pd"], "cartesian_positions_angstrom": [[2.31, 3.519, -14.666], [-2.277, 2.649, -14.626], [-0.724, 7.079, -14.618], [1.855, 6.162, -14.647], [4.386, 5.246, -14.547], [-0.275, 4.548, -14.558], [-4.842, 3.471, -14.546], [-2.877, 5.268, -14.478], [0.237, 1.791, -14.494], [-2.934, 3.48, -12.324], [3.038, 3.486, -12.32], [-1.494, 6.408, -12.322], [-6.135, 3.557, -12.195], [0.082, 3.509, -12.179], [-1.525, 1.004, -12.189], [1.488, 6.216, -12.119], [-1.53, 4.424, -10.442], [4.625, 4.443, -10.438], [-4.621, 4.434, -10.419], [-3.069, 1.79, -10.419], [1.552, 4.421, -10.413], [-0.016, 7.106, -10.403], [0.01, 1.775, -10.384], [3.093, 3.547, -9.762], [-1.544, 6.195, -9.763], [-3.084, 3.56, -9.76], [-1.534, 0.88, -9.75], [-6.152, 3.547, -9.73], [1.544, 6.212, -9.757], [0.003, 3.55, -9.736], [3.084, 3.551, -7.871], [-1.542, 6.211, -7.873], [-3.079, 3.557, -7.87], [-1.537, 0.886, -7.867], [1.538, 6.215, -7.875], [-6.15, 3.551, -7.854], [0.001, 3.554, -7.86], [-1.538, 7.989, -7.249], [-3.075, 5.328, -7.244], [3.077, 5.328, -7.253], [-4.612, 2.661, -7.248], [1.542, 2.666, -7.248], [0.0, 5.331, -7.249], [-1.54, 2.664, -7.251], [-4.613, 2.663, -5.351], [-3.076, 5.329, -5.349], [-1.538, 2.665, -5.352], [0.0, 5.33, -5.352], [-0.001, -0.001, -5.351], [1.54, 2.665, -5.351], [3.077, 5.328, -5.353], [-6.152, 3.552, -4.723], [3.077, 3.553, -4.721], [-3.076, 3.552, -4.722], [-1.538, 6.217, -4.721], [-1.539, 0.888, -4.723], [0.001, 3.553, -4.723], [1.54, 6.216, -4.722], [-6.153, 3.553, -2.831], [3.077, 3.553, -2.831], [-3.077, 3.553, -2.831], [-1.538, 6.217, -2.831], [-1.538, 0.888, -2.831], [0.0, 3.553, -2.831], [1.538, 6.217, -2.831], [0.0, 1.776, -2.204], [1.538, 4.441, -2.204], [-4.615, 4.441, -2.204], [4.615, 4.441, -2.204], [-3.077, 1.776, -2.204], [-1.538, 4.441, -2.204], [0.0, 7.105, -2.204], [0.0, 1.776, -0.317], [1.538, 4.441, -0.317], [-4.615, 4.441, -0.317], [4.615, 4.441, -0.317], [-3.077, 1.776, -0.317], [-1.538, 4.441, -0.317], [0.0, 7.105, -0.317], [-4.615, 2.664, 0.307], [-3.077, 5.329, 0.307], [-1.538, 2.664, 0.307], [0.0, 5.329, 0.307], [0.0, 0.0, 0.307], [1.538, 2.664, 0.307], [3.077, 5.329, 0.307], [-4.615, 2.664, 2.2], [-3.077, 5.329, 2.2], [-1.538, 2.664, 2.2], [0.0, 5.329, 2.2], [0.0, 0.0, 2.2], [1.538, 2.664, 2.2], [3.077, 5.329, 2.2], [0.0, 1.776, 2.831], [1.538, 4.441, 2.831], [-4.615, 4.441, 2.831], [4.615, 4.441, 2.831], [-3.077, 1.776, 2.831], [-1.538, 4.441, 2.831], [0.0, 7.105, 2.831], [-0.0, 1.774, 4.722], [1.539, 4.438, 4.723], [-4.615, 4.441, 4.724], [4.616, 4.438, 4.722], [-3.076, 1.775, 4.72], [-1.538, 4.438, 4.721], [0.003, 7.105, 4.72], [-6.153, 3.551, 5.346], [3.078, 3.553, 5.349], [-3.078, 3.548, 5.344], [-1.534, 6.216, 5.34], [-1.539, 0.886, 5.345], [-0.0, 3.549, 5.345], [1.54, 6.215, 5.345], [-1.538, 6.211, 7.228], [1.546, 6.215, 7.236], [-3.077, 3.549, 7.235], [0.003, 3.544, 7.236], [-6.154, 3.553, 7.238], [-1.545, 0.887, 7.237], [3.082, 3.553, 7.245], [-3.065, 5.319, 7.844], [0.006, 5.324, 7.844], [-0.005, -0.004, 7.855], [1.541, 2.66, 7.858], [-4.619, 2.66, 7.868], [3.078, 5.334, 7.872], [-1.542, 2.662, 7.866], [0.008, 5.321, 9.728], [-3.095, 5.336, 9.742], [-0.009, 0.001, 9.745], [-4.627, 2.654, 9.766], [-1.547, 2.665, 9.763], [1.571, 2.677, 9.764], [3.086, 5.3, 9.792], [-1.522, 6.208, 10.346], [3.1, 3.545, 10.351], [-3.095, 3.549, 10.385], [0.004, 3.548, 10.36], [-6.174, 3.551, 10.378], [1.536, 6.204, 10.395], [-1.536, 0.899, 10.403], [-1.479, 6.167, 12.224], [-3.379, 3.754, 12.244], [0.054, 3.546, 12.228], [-6.338, 3.643, 12.246], [1.402, 6.073, 12.255], [-1.452, 0.999, 12.283], [3.676, 3.365, 12.489], [-1.775, 2.986, 13.748], [-4.836, 2.644, 13.728], [-1.647, 7.841, 13.859], [3.075, 5.886, 13.891], [-0.026, 5.211, 13.915], [1.074, 2.455, 14.067], [-2.468, 5.307, 14.381], [2.913, 3.688, 14.689], [-0.74, 1.528, 16.179], [0.893, 6.04, 16.186], [-5.86, 3.346, 16.212], [-1.184, 4.227, 16.249], [-3.767, 5.04, 16.383], [3.409, 5.111, 16.468], [-3.241, 2.394, 16.3], [-1.668, 6.892, 16.426], [1.228, 3.393, 16.558], [0.257, 4.623, 18.593], [-4.377, 3.671, 18.622], [4.892, 5.501, 18.623], [-1.801, 2.791, 18.473], [-0.223, 7.218, 18.508], [2.799, 3.629, 18.627], [2.342, 6.375, 18.553], [-2.255, 5.493, 18.561], [0.783, 1.882, 18.503], [-0.715, 5.701, 20.733], [2.368, 2.13, 20.757], [-2.206, 1.293, 20.681], [-2.795, 3.958, 20.784], [0.324, 0.363, 20.753], [1.816, 4.834, 20.811], [-4.782, 2.18, 20.806], [4.417, 3.992, 20.801], [-0.182, 3.091, 20.723]]}}], "notes_on_the_results": {"notes": ["in 2 of its 4 cells the two crystals have mixed, so the interface isn't abrupt: the barrier there is that of the mixed layer found, and not of the contact's own crystal and face, and the interface energy includes the heat of that reaction, as far as this thin cell and short search let it go", "the search could add or remove atoms at the chemical potentials given, as if from a reservoir, and the interface energy includes what that gained; had the two crystals been their only source, with pure elements left over, the same cells would give 1.89 J/m², or less if those elements reacted in turn"]}, "run_times": ["structure search with the learned potential PET-MAD, 6 runs (128 to 188 atoms): 886 to 1,071 s each on 16 vCPUs (AMD EPYC).", "r²SCAN relaxation in our DFT code, 4 runs (128 to 188 atoms): 129 to 404 s each on 16 vCPUs (AMD EPYC).", "r²SCAN single point in our DFT code (169 atoms): 1,108 s on 16 vCPUs (AMD EPYC).", "r²SCAN single point in our DFT code, 3 runs (128 to 188 atoms): 251 to 435 s each on 16 vCPUs (AMD EPYC, Intel Xeon)."]}